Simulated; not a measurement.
{"formula": "Mg3Ti2Al18", "space_group": "Fd-3m", "property": "shifts of the vibrations at Γ with pressure", "method": {"name": "harmonic modes at Γ, from force constants by perturbation theory in r²SCAN, in cells with 2% less and more volume, with the shape and atoms relaxed", "program": "The DFT code, with our own scripts for the modes and their slopes", "known_error": "In our only test on a metal, Sb, the slope was nearly twice the measured one, while in 14 insulators without moments, half of 62 measured slopes, all under 10 cm⁻¹ per GPa, were met within 0.4."}, "notes": ["A Grüneisen parameter is −d ln ν/d ln V, and a slope is that times the frequency over the bulk modulus, both at zero pressure and 0 K.", "In our tests, two codes' Grüneisen parameters differed by up to 0.15 for lines above 170 cm⁻¹, and mostly by up to 0.4 for those from 90 to 150, and none under 90 was compared. For a line near 90 cm⁻¹ that pressure softens fast, they were −5.9 and −4.4.", "In our tests on 20 non-magnetic metals in r²SCAN, 1.5 times the k-points along each axis changed the highest line's Grüneisen parameter by 3% or less in 18, and by 10 and 14% in the other two.", "The k-points can move a metal's low modes far: in our tests a denser mesh raised one by half in one metal, and made a large imaginary one real in another."], "caution": "Some of these results are doubtful; see the notes after them.", "values": {"highest_mode_slope_cm-1_per_GPa": 7.5, "highest_mode_gruneisen_parameter": 1.45, "least_gruneisen_parameter_of_modes_from_50_cm-1": 0.4, "modes": [{"frequency_cm-1": 103, "symmetry": "T1u", "allowed_in": "infrared", "gruneisen_parameter": 3.7, "slope_cm-1_per_GPa": 4.4, "kinetic_energy_and_motion": "Mg 90%"}, {"frequency_cm-1": 120, "symmetry": "T2u", "allowed_in": "neither Raman nor infrared", "gruneisen_parameter": 1.4, "slope_cm-1_per_GPa": 1.9, "kinetic_energy_and_motion": "Al 95%"}, {"frequency_cm-1": 126, "symmetry": "T1g", "allowed_in": "neither Raman nor infrared", "gruneisen_parameter": 1.6, "slope_cm-1_per_GPa": 2.3, "kinetic_energy_and_motion": "Al 100%"}, {"frequency_cm-1": 130, "symmetry": "T2g", "allowed_in": "Raman", "gruneisen_parameter": 2.7, "slope_cm-1_per_GPa": 4.0, "kinetic_energy_and_motion": "Mg 86%"}, {"frequency_cm-1": 134, "symmetry": "A2g", "allowed_in": "neither Raman nor infrared", "gruneisen_parameter": 0.4, "slope_cm-1_per_GPa": 0.6, "kinetic_energy_and_motion": "Al 100%"}, {"frequency_cm-1": 141, "symmetry": "T2u", "allowed_in": "neither Raman nor infrared", "gruneisen_parameter": 1.3, "slope_cm-1_per_GPa": 2.1, "kinetic_energy_and_motion": "Al 66%, Mg 34%"}, {"frequency_cm-1": 147, "symmetry": "Eu", "allowed_in": "neither Raman nor infrared", "gruneisen_parameter": 1.5, "slope_cm-1_per_GPa": 2.5, "kinetic_energy_and_motion": "Al 90%"}, {"frequency_cm-1": 148, "symmetry": "Eg", "allowed_in": "Raman", "gruneisen_parameter": 1.6, "slope_cm-1_per_GPa": 2.7, "kinetic_energy_and_motion": "Al 100%"}, {"frequency_cm-1": 154, "symmetry": "T2g", "allowed_in": "Raman", "gruneisen_parameter": 1.7, "slope_cm-1_per_GPa": 3.0, "kinetic_energy_and_motion": "Al 92%"}, {"frequency_cm-1": 156, "symmetry": "Eu", "allowed_in": "neither Raman nor infrared", "gruneisen_parameter": 1.6, "slope_cm-1_per_GPa": 2.9, "kinetic_energy_and_motion": "Al 60%, Mg 40%"}, {"frequency_cm-1": 161, "symmetry": "T1u", "allowed_in": "infrared", "gruneisen_parameter": 1.9, "slope_cm-1_per_GPa": 3.5, "kinetic_energy_and_motion": "Al 69%, Mg 28%"}, {"frequency_cm-1": 163, "symmetry": "T2u", "allowed_in": "neither Raman nor infrared", "gruneisen_parameter": 1.3, "slope_cm-1_per_GPa": 2.4, "kinetic_energy_and_motion": "Al 80%, Mg 18%"}, {"frequency_cm-1": 164, "symmetry": "T1g", "allowed_in": "neither Raman nor infrared", "gruneisen_parameter": 1.2, "slope_cm-1_per_GPa": 2.4, "kinetic_energy_and_motion": "Al 100%"}, {"frequency_cm-1": 175, "symmetry": "T1g", "allowed_in": "neither Raman nor infrared", "gruneisen_parameter": 1.49, "slope_cm-1_per_GPa": 3.0, "kinetic_energy_and_motion": "Al 100%"}, {"frequency_cm-1": 177, "symmetry": "T1u", "allowed_in": "infrared", "gruneisen_parameter": 1.97, "slope_cm-1_per_GPa": 4.0, "kinetic_energy_and_motion": "Al 59%, Mg 38%"}, {"frequency_cm-1": 180, "symmetry": "T2g", "allowed_in": "Raman", "gruneisen_parameter": 1.63, "slope_cm-1_per_GPa": 3.4, "kinetic_energy_and_motion": "Al 98%"}, {"frequency_cm-1": 190, "symmetry": "A1u", "allowed_in": "neither Raman nor infrared", "gruneisen_parameter": 1.63, "slope_cm-1_per_GPa": 3.5, "kinetic_energy_and_motion": "Al 100%"}, {"frequency_cm-1": 190, "symmetry": "Eg", "allowed_in": "Raman", "gruneisen_parameter": 1.83, "slope_cm-1_per_GPa": 4.0, "kinetic_energy_and_motion": "Al 100%"}, {"frequency_cm-1": 198, "symmetry": "A2u", "allowed_in": "neither Raman nor infrared", "gruneisen_parameter": 1.69, "slope_cm-1_per_GPa": 3.9, "kinetic_energy_and_motion": "Mg 95%"}, {"frequency_cm-1": 199, "symmetry": "T1u", "allowed_in": "infrared", "gruneisen_parameter": 2.04, "slope_cm-1_per_GPa": 4.7, "kinetic_energy_and_motion": "Al 64%, Mg 35%"}, {"frequency_cm-1": 199, "symmetry": "Eu", "allowed_in": "neither Raman nor infrared", "gruneisen_parameter": 2.21, "slope_cm-1_per_GPa": 5.1, "kinetic_energy_and_motion": "Mg 52%, Al 46%"}, {"frequency_cm-1": 206, "symmetry": "T2g", "allowed_in": "Raman", "gruneisen_parameter": 2.08, "slope_cm-1_per_GPa": 4.9, "kinetic_energy_and_motion": "Al 97%"}, {"frequency_cm-1": 207, "symmetry": "T2u", "allowed_in": "neither Raman nor infrared", "gruneisen_parameter": 1.85, "slope_cm-1_per_GPa": 4.4, "kinetic_energy_and_motion": "Al 57%, Mg 39%"}, {"frequency_cm-1": 219, "symmetry": "T1u", "allowed_in": "infrared", "gruneisen_parameter": 1.74, "slope_cm-1_per_GPa": 4.4, "kinetic_energy_and_motion": "Al 53%, Mg 43%"}, {"frequency_cm-1": 222, "symmetry": "T1g", "allowed_in": "neither Raman nor infrared", "gruneisen_parameter": 1.82, "slope_cm-1_per_GPa": 4.7, "kinetic_energy_and_motion": "Al 100%"}, {"frequency_cm-1": 234, "symmetry": "T2u", "allowed_in": "neither Raman nor infrared", "gruneisen_parameter": 1.37, "slope_cm-1_per_GPa": 3.7, "kinetic_energy_and_motion": "Al 82%, Ti 16%"}, {"frequency_cm-1": 234, "symmetry": "T1u", "allowed_in": "infrared", "gruneisen_parameter": 1.66, "slope_cm-1_per_GPa": 4.5, "kinetic_energy_and_motion": "Al 48%, Mg 47%"}, {"frequency_cm-1": 237, "symmetry": "T2g", "allowed_in": "Raman", "gruneisen_parameter": 1.67, "slope_cm-1_per_GPa": 4.6, "kinetic_energy_and_motion": "Al 99%"}, {"frequency_cm-1": 243, "symmetry": "A2u", "allowed_in": "neither Raman nor infrared", "gruneisen_parameter": 1.98, "slope_cm-1_per_GPa": 5.5, "kinetic_energy_and_motion": "Al 98%"}, {"frequency_cm-1": 244, "symmetry": "T1g", "allowed_in": "neither Raman nor infrared", "gruneisen_parameter": 1.46, "slope_cm-1_per_GPa": 4.1, "kinetic_energy_and_motion": "Al 100%"}, {"frequency_cm-1": 246, "symmetry": "T2u", "allowed_in": "neither Raman nor infrared", "gruneisen_parameter": 1.27, "slope_cm-1_per_GPa": 3.6, "kinetic_energy_and_motion": "Al 55%, Ti 45%"}, {"frequency_cm-1": 250, "symmetry": "T1u", "allowed_in": "infrared", "gruneisen_parameter": 1.57, "slope_cm-1_per_GPa": 4.5, "kinetic_energy_and_motion": "Al 80%, Ti 18%"}, {"frequency_cm-1": 257, "symmetry": "A1g", "allowed_in": "Raman", "gruneisen_parameter": 1.82, "slope_cm-1_per_GPa": 5.4, "kinetic_energy_and_motion": "Al 100%"}, {"frequency_cm-1": 257, "symmetry": "T2u", "allowed_in": "neither Raman nor infrared", "gruneisen_parameter": 1.9, "slope_cm-1_per_GPa": 5.6, "kinetic_energy_and_motion": "Al 94%"}, {"frequency_cm-1": 257, "symmetry": "Eu", "allowed_in": "neither Raman nor infrared", "gruneisen_parameter": 1.5, "slope_cm-1_per_GPa": 4.5, "kinetic_energy_and_motion": "Al 76%, Ti 22%"}, {"frequency_cm-1": 259, "symmetry": "Eg", "allowed_in": "Raman", "gruneisen_parameter": 1.75, "slope_cm-1_per_GPa": 5.2, "kinetic_energy_and_motion": "Al 100%"}, {"frequency_cm-1": 267, "symmetry": "T1u", "allowed_in": "infrared", "gruneisen_parameter": 1.61, "slope_cm-1_per_GPa": 4.9, "kinetic_energy_and_motion": "Al 77%, Ti 19%"}, {"frequency_cm-1": 274, "symmetry": "A2u", "allowed_in": "neither Raman nor infrared", "gruneisen_parameter": 2.04, "slope_cm-1_per_GPa": 6.4, "kinetic_energy_and_motion": "Al 96%"}, {"frequency_cm-1": 276, "symmetry": "T1u", "allowed_in": "infrared", "gruneisen_parameter": 1.5, "slope_cm-1_per_GPa": 4.8, "kinetic_energy_and_motion": "Al 75%, Ti 25%"}, {"frequency_cm-1": 282, "symmetry": "T2g", "allowed_in": "Raman", "gruneisen_parameter": 1.74, "slope_cm-1_per_GPa": 5.7, "kinetic_energy_and_motion": "Al 100%"}, {"frequency_cm-1": 289, "symmetry": "A1g", "allowed_in": "Raman", "gruneisen_parameter": 2.1, "slope_cm-1_per_GPa": 7.0, "kinetic_energy_and_motion": "Al 100%"}, {"frequency_cm-1": 297, "symmetry": "T2g", "allowed_in": "Raman", "gruneisen_parameter": 1.77, "slope_cm-1_per_GPa": 6.0, "kinetic_energy_and_motion": "Al 100%"}, {"frequency_cm-1": 300, "symmetry": "Eu", "allowed_in": "neither Raman nor infrared", "gruneisen_parameter": 1.76, "slope_cm-1_per_GPa": 6.1, "kinetic_energy_and_motion": "Al 98%"}, {"frequency_cm-1": 309, "symmetry": "Eu", "allowed_in": "neither Raman nor infrared", "gruneisen_parameter": 1.42, "slope_cm-1_per_GPa": 5.1, "kinetic_energy_and_motion": "Ti 69%, Al 30%"}, {"frequency_cm-1": 310, "symmetry": "Eg", "allowed_in": "Raman", "gruneisen_parameter": 1.83, "slope_cm-1_per_GPa": 6.5, "kinetic_energy_and_motion": "Al 100%"}, {"frequency_cm-1": 317, "symmetry": "T2g", "allowed_in": "Raman", "gruneisen_parameter": 1.8, "slope_cm-1_per_GPa": 6.6, "kinetic_energy_and_motion": "Al 100%"}, {"frequency_cm-1": 324, "symmetry": "T1u", "allowed_in": "infrared", "gruneisen_parameter": 1.52, "slope_cm-1_per_GPa": 5.7, "kinetic_energy_and_motion": "Ti 55%, Al 44%"}, {"frequency_cm-1": 342, "symmetry": "T1u", "allowed_in": "infrared", "gruneisen_parameter": 1.77, "slope_cm-1_per_GPa": 7.0, "kinetic_energy_and_motion": "Al 92%"}, {"frequency_cm-1": 358, "symmetry": "A2u", "allowed_in": "neither Raman nor infrared", "gruneisen_parameter": 1.75, "slope_cm-1_per_GPa": 7.2, "kinetic_energy_and_motion": "Al 80%, Ti 20%"}, {"frequency_cm-1": 360, "symmetry": "T1g", "allowed_in": "neither Raman nor infrared", "gruneisen_parameter": 1.31, "slope_cm-1_per_GPa": 5.4, "kinetic_energy_and_motion": "Al 100%"}, {"frequency_cm-1": 366, "symmetry": "A1g", "allowed_in": "Raman", "gruneisen_parameter": 1.73, "slope_cm-1_per_GPa": 7.3, "kinetic_energy_and_motion": "Al 100%"}, {"frequency_cm-1": 369, "symmetry": "A2u", "allowed_in": "neither Raman nor infrared", "gruneisen_parameter": 1.35, "slope_cm-1_per_GPa": 5.8, "kinetic_energy_and_motion": "Ti 79%, Al 21%"}, {"frequency_cm-1": 394, "symmetry": "T2g", "allowed_in": "Raman", "gruneisen_parameter": 1.4, "slope_cm-1_per_GPa": 6.3, "kinetic_energy_and_motion": "Al 100%"}, {"frequency_cm-1": 405, "symmetry": "T2u", "allowed_in": "neither Raman nor infrared", "gruneisen_parameter": 1.38, "slope_cm-1_per_GPa": 6.4, "kinetic_energy_and_motion": "Al 71%, Ti 29%"}, {"frequency_cm-1": 447, "symmetry": "T1u", "allowed_in": "infrared", "gruneisen_parameter": 1.45, "slope_cm-1_per_GPa": 7.5, "kinetic_energy_and_motion": "Al 57%, Ti 43%"}], "bulk_modulus_GPa": 87}, "structure": {"origin_choice": 2, "cell": {"a": 14.657}, "sites": [["Mg", "8a", 0.125, 0.125, 0.125], ["Mg", "16c", 0, 0, 0], ["Ti", "16d", 0.5, 0.5, 0.5], ["Al", "48f", 0.4865, 0.125, 0.125], ["Al", "96g", 0.0589, 0.0589, 0.3253]], "relaxed_in": "r²SCAN", "starting_structure": "a calculated one from the Materials Project"}, "ground_state": {"method": "r²SCAN", "program": "dft", "energy_above_hull_meV_per_atom": 0, "magnetic_order": "none"}, "notes_on_the_results": {"notes": ["If it's really a metal, free electrons largely hide the infrared lines.", "A separate calculation of its harmonic spectrum, by frozen waves, found no imaginary mode at its own wavevectors."]}, "run_times": {"this_property": ["r²SCAN relaxation in a fixed cell, 3 runs (46 atoms, 5×5×5 k-mesh, 3 steps): 18 to 31 s each on 16 vCPUs (AMD EPYC), summing to 72 s.", "r²SCAN DFPT Γ-point phonons with their ground state, 3 runs (46 atoms, 5×5×5 k-mesh): 55 to 71 min each on 16 vCPUs (AMD EPYC), summing to 3.1 h.", "Together these used 50 vCPU-hours."]}}